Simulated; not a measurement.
{"formula": "Sr3In5", "space_group": "Cmcm", "property": "vacancy", "of": {"defect": "In vacancy", "site": ["In", "4c", 0, 0.8443, 0.25], "charge": 0}, "method": {"name": "r²SCAN supercell, relaxed in a fixed cell", "program": "dft", "known_error": "In 25 pure metals the vacancy's energy was 0.3 eV from the measured one on average and up to 1.1 eV off; no alloy or metallic compound was checked, and of magnetic compounds only two oxides, whose O vacancies were 0.3 and 0.9 eV too high."}, "notes": ["It is in a supercell of 48 atoms that repeats every 9.6 Å.", "Its cell was run without spin, so no moment was looked for.", "In the compound the chemical potential of In is at most its element's, and wherever it is lower, the vacancy costs less by as much.", "An element's sites are numbered in the order in which the structure lists them."], "structure": {"cell": {"a": 4.981, "b": 12.007, "c": 16.772}, "sites": [["Sr", "4c", 0, 0.1347, 0.25], ["Sr", "8f", 0, 0.412, 0.1091], ["In", "4c", 0, 0.8443, 0.25], ["In", "8f", 0, 0.1162, 0.0333], ["In", "8f", 0, 0.2914, 0.6013]], "relaxed_in": "r²SCAN", "starting_structure": "a calculated one from the Materials Cloud three-dimensional crystals database, as copied in the data set Massive Atomic Diversity"}, "values": {"formation_energy_with_its_atom_put_in_its_element_eV": 1.51, "the_same_with_no_atom_moved_eV": 1.6, "element_as": "tetragonal In (space group I4/mmm)", "change_of_net_moment_muB": null}, "ground_state": {"method": "r²SCAN", "program": "dft", "energy_above_hull_meV_per_atom": 3, "magnetic_order": "none"}, "notes_on_the_results": {"notes": ["Of the sites that DFT relaxed, the cheapest is In1.", "Relaxing moves the nearest atoms: 2 In by 0.08 Å inwards; 7 Sr by between 0.05 Å inwards and 0.15 Å outwards.", "A learned potential (PET-OMat) gave DFT its first guesses, and found no other low minimum by pushing the atoms around this vacancy. Also relaxed: In2, 0.07 eV higher (its largest move is In's 0.34 Å); In3, 0.25 eV higher (its largest move is In's 0.32 Å). Part of that comparison is only on the relaxation's coarser k-points."]}, "run_times": {"this_property": ["The learned potential PET-OMat, relaxations of a supercell with a vacancy (47 atoms, 3 defect positions): 43 s on 16 vCPUs (AMD EPYC).", "r²SCAN relaxation in a fixed cell, 6 runs (16 k-points): from 34 s (48 atoms, 4 steps) to 52 s (47 atoms, 5 steps) on 16 vCPUs (AMD EPYC), summing to 4.4 min.", "r²SCAN single point, 6 runs: from 19 s (16 atoms, 288 k-points) to 2.3 min (47 atoms, 96 k-points) on 16 vCPUs (AMD EPYC), summing to 5.6 min.", "r²SCAN single point (16 atoms, 48 k-points): 17 s on 4 vCPUs (AMD EPYC).", "Together these used 2.9 vCPU-hours.", "Its runs, timed or not, include those on the perfect crystal, but not any shared ones behind its element's energy."]}}